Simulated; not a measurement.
{"formula": "CrB2O6", "space_group": "Ibam", "property": "lattice thermal conductivity", "of": {"temperature_K": 300}, "method": {"name": "harmonic phonons by finite displacements in r²SCAN", "program": "Our DFT code for the forces and phonopy 4.13 for the interpolation, with our own scripts for the force constants and sums", "known_error": "In our tests of r²SCAN, 11 of 136 crystals with a measured structure had an imaginary mode, and in 7 crystals whose lowest mode was at 20i to 73i cm⁻¹, VASP's lay within 9 cm⁻¹ of it."}, "notes": ["Wavevectors q are in the reciprocal axes of the conventional cell.", "The remaining notes are on the crystal's structure and ground state.", "The gap in r²SCAN is typically 20 to 30% too narrow, by our tests."], "values": {"conductivity_W_per_m_K": null}, "structure": {"cell": {"a": 4.385, "b": 10.052, "c": 8.653}, "sites": [["Cr", "4a", 0, 0, 0.25], ["B", "8j", 0.1337, 0.1857, 0], ["O", "8j", 0.1833, 0.7979, 0], ["O", "16k", 0.2172, 0.0936, 0.139]], "relaxed_in": "r²SCAN", "starting_structure": "a calculated one from the Alexandria database"}, "ground_state": {"method": "r²SCAN", "program": "our DFT code", "energy_above_hull_meV_per_atom": 86, "magnetic_order": "none"}, "notes_on_the_results": {"notes": ["No conductivity was calculated, since the Boltzmann equation needs every phonon to be real.", "There are imaginary modes at 2 of the 5 wavevectors that were calculated. The lowest calculated mode is 51i cm⁻¹ at the zone-boundary point q = (0, 0, 1). It has 97% of its kinetic energy on O. O moves furthest. So the crystal would distort at 0 K, unless zero-point motion prevents it. Heat can make such a structure stable, which harmonic phonons can't show."]}, "run_times": {"this_property": ["Our DFT code, r²SCAN single point, 69 runs: from 8 s (18 atoms, 128 k-points) to 26 s (36 atoms, 64 k-points) on 16 vCPUs, summing to 18 min.", "Our DFT code, r²SCAN DFPT permittivity and Born charges with their ground state (18 atoms, 80 k-points, further k-points of its own for the field's response): 16 s on 16 vCPUs (AMD EPYC).", "phonopy, phonon spectrum and thermal properties from given force constants (18 atoms): 6 s on 4 vCPUs (AMD EPYC).", "phonopy, phonon density of states from given force constants (18 atoms): 3 s on 4 vCPUs (AMD EPYC).", "Together these used 4.8 vCPU-hours."]}}